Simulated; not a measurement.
{"formula": "ZnGeSe2", "space_group": "R3m", "property": "one free layer's structure and bands, and the energy to peel it off the crystal", "method": {"name": "r²SCAN+rVV10", "program": "dft", "known_error": "In our tests its exfoliation energies lay within the wide scatter of measurements for three crystals and 35% under the one measurement for a fourth, and of gapless layers only graphene has been compared, whose work function it put 0.3 eV too low."}, "notes": ["The layer is polar, so its work functions are for its lower face and then its upper one, by the heights in its structure.", "The layer's values leave out spin–orbit coupling.", "The layer was relaxed with about 14 Å of vacuum between its images, keeping its symmetry, and wasn't tested for distortions or unstable vibrations. Its cell is converged to about 0.3% by its stress, with any steps made between relaxations in fixed cells.", "The space group and the ground state are the bulk crystal's, as are the sizes of the errors in the later notes, though their warnings about the method hold for the layer too.", "The remaining notes are on the crystal's structure and ground state.", "The gap in r²SCAN+rVV10 is typically 20 to 30% too narrow, by our tests."], "caution": "Some of these results are doubtful; see the notes after them.", "structure": {"free_layer": {"layer_group_in_its_standard_setting": "p3m1", "cell": {"a": 3.878, "b": 3.878, "gamma": 120.0}, "columns": ["element", "x", "y", "height_Å"], "atoms": [["Zn", 0.0, 0.0, 1.759], ["Ge", 0.3333, 0.6667, -2.374], ["Se", 0.0, 0.0, -1.032], ["Se", 0.3333, 0.6667, 2.374]], "relaxed_in": "r²SCAN+rVV10"}, "bulk_crystal": {"cell": {"a": 3.924, "c": 21.27}, "sites": [["Zn", "3a", 0, 0, 0], ["Ge", "3a", 0, 0, 0.1532], ["Se", "3a", 0, 0, 0.3745], ["Se", "3a", 0, 0, 0.8827]], "relaxed_in": "r²SCAN+rVV10", "starting_structure": "a calculated one from the Alexandria database"}}, "values": {"exfoliation_energy_meV_per_Å2": 52.6, "exfoliation_energy_meV_per_atom": 175, "exfoliation_energy_without_relaxing_the_layer_meV_per_Å2": 64.0, "layer_band_gap_eV": 0.0, "layer_work_function_eV": [3.63, 6.17], "layer_step_in_vacuum_level_eV": 2.54, "layer_magnetic_order": "none", "layer_thickness_between_outermost_nuclei_Å": 4.75, "layer_strain_when_freed_percent": -1.2, "layer_spacing_in_the_crystal_Å": 7.09, "shortest_contact_between_layers_Å": 3.26}, "ground_state": {"method": "r²SCAN+rVV10", "program": "dft", "energy_above_hull_meV_per_atom": 102, "magnetic_order": "none"}, "notes_on_the_results": {"notes": ["The layer's bands touch or nearly do, so in this method any gap is under 0.05 eV.", "The shortest contact between the crystal's layers is Zn–Ge, which may be partly a chemical bond, unlike those in the van der Waals crystals of our tests."]}, "run_times": {"this_property": ["r²SCAN+rVV10 single point, 9 runs (4 atoms): from 6 s (36 k-points, cell with vacuum) to 13 s (196 k-points, cell with vacuum) on 4 vCPUs (AMD EPYC), summing to 83 s.", "r²SCAN+rVV10 relaxation in a fixed cell, 3 runs (4 atoms, 36 k-points, cell with vacuum): from 9 s (5 steps) to 12 s (7 steps) on 4 vCPUs (AMD EPYC), summing to 31 s.", "r²SCAN+rVV10 single point with band energies, 2 runs (4 atoms, 196 k-points, cell with vacuum): 10 s (bands at 8 k-points) and 20 s (bands at 115 k-points) on 4 vCPUs (AMD EPYC).", "r²SCAN+rVV10 single point with band energies (4 atoms, 196 k-points, bands at 338 k-points, cell with vacuum): 13 s on 16 vCPUs (AMD EPYC).", "Together these used 13 vCPU-minutes."]}}